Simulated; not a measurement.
{"formula": "ErYCu2O4", "space_group": "P-3m1", "property": "band gap", "method": {"name": "HSE06, without phonons or spin–orbit coupling", "program": "our DFT code", "known_error": "In our tests on 80 compounds of Cu or Ag, HSE06 missed the measured gap by 0.35 eV on average, and was usually too narrow."}, "notes": ["Real 4f levels can lie within the gap, and absorb light below it.", "The remaining notes are on the crystal's structure and ground state.", "Er is calculated as trivalent, with its 4f electrons held in the core, so their moment and levels are left out. Its PAW file is pslibrary's, regenerated with an added f projector that was set by agreement with VASP.", "r²SCAN binds monovalent Cu in oxides too weakly against divalent Cu and the metal, by about 0.1 eV for each Cu atom in our test against measurement. So it makes Cu₂O unstable against CuO and Cu, though the real one is stable."], "values": {"band_gap_eV": 3.96, "gap_type": "indirect", "valence_top_at": "H", "conduction_bottom_at": "M", "least_direct_gap_eV": 4.07, "least_direct_gap_at": "M"}, "structure": {"cell": {"a": 3.503, "c": 11.331}, "sites": [["Er", "1a", 0, 0, 0], ["Y", "1b", 0, 0, 0.5], ["Cu", "2d", "1/3", "2/3", 0.2486], ["O", "2d", "1/3", "2/3", 0.089], ["O", "2d", "1/3", "2/3", 0.4083]], "relaxed_in": "r²SCAN", "starting_structure": "a calculated one from the Open Quantum Materials Database"}, "ground_state": {"method": "r²SCAN", "program": "our DFT code", "energy_above_hull_meV_per_atom": 24, "band_gap_eV": 2.98, "magnetic_order_without_4f_moments": "none"}, "run_times": {"this_property": ["Our DFT code, HSE06 single point with band energies (8 atoms, 98 k-points, bands at 4 k-points): 35 s on 16 vCPUs (Intel Xeon)."]}}